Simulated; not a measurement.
{"formula": "DyErGeCl2", "space_group": "P3m1", "property": "refractive index and optical absorption", "method": {"name": "r²SCAN+rVV10 by independent particles, moved to HSE06's gap, without excitons, local fields, phonons or spin–orbit coupling", "program": "our DFT code", "known_error": "We have no test with 4f electrons held in the core, and in our tests on 54 other crystals with direct gaps over 1.2 eV, it missed the refractive index measured below the gap by 3% on average."}, "notes": ["Local fields would lower the index and the absorption most for light polarised perpendicular to its layers. In our tests on four layered semiconductors, that index less the one within the layers was 0.2 to 0.6 too high, so a large birefringence may be half the real one, and a small one many times too small or of the wrong sign. The 4f electrons of Dy and Er are held in the core, so every transition from or to them is missing, and the real crystal can absorb light below these onsets.", "The onsets share the error of HSE06's gap. In our tests on six semiconductors with 4f electrons in the core, HSE06's gap was narrower than the measured one, mostly an edge of absorption, by 0.35 eV on average and by up to 0.6.", "The remaining notes are on the crystal's structure and ground state.", "Dy and Er are calculated as trivalent, with their 4f electrons held in the core, so those moments and levels are left out. Their PAW files are pslibrary's, regenerated with an added f projector that was set by agreement with VASP.", "Dy is really divalent in salts such as its diiodide, but is held trivalent here. So this crystal may really lie above a mixture that holds Dy²⁺."], "caution": "The crystal's structure or ground state is in some doubt; see the notes after the results.", "structure": {"cell": {"a": 4.031, "c": 9.104}, "sites": [["Dy", "1a", 0, 0, 0], ["Er", "1b", "1/3", "2/3", 0.35], ["Ge", "1c", "2/3", "1/3", 0.1766], ["Cl", "1a", 0, 0, 0.5177], ["Cl", "1b", "1/3", "2/3", 0.829]], "relaxed_in": "r²SCAN+rVV10", "starting_structure": "a calculated one from the Open Quantum Materials Database"}, "values": {"refractive_index_at_long_wavelengths": 3.45, "electronic_permittivity": 11.9, "refractive_index_at_589_nm": 2.33, "refractive_index_at_589_nm_by_polarisation": {"across c": 2.21, "along c": 3.15}, "birefringence_at_long_wavelengths": 1.139, "birefringence_at_589_nm": 0.946, "abbe_number": null, "onset_of_direct_absorption_at_1_per_μm_eV": 0.91, "onset_above_band_gap_eV": 0.55, "onset_of_direct_absorption_at_10_per_μm_eV": 0.97, "direct_absorption_at_589_nm_per_μm": 38, "efficiency_of_an_ideal_solar_cell_0.5_μm_thick_by_direct_absorption_percent": 5.7}, "ground_state": {"method": "r²SCAN+rVV10", "program": "our DFT code", "energy_above_hull_meV_per_atom": 0, "magnetic_order_without_4f_moments": "none"}, "notes_on_the_results": {"notes": ["Every transition is moved up by 0.26 eV, which makes the least direct gap 0.91 eV, as in HSE06. The band gap in HSE06 is 0.36 eV, and without phonons nothing is absorbed between the two.", "The transition across r²SCAN+rVV10's least direct gap, at M, is allowed: its Kane energy 2|p|²/m is 1.74 eV, as a mean over polarisations (2.6 across c and 0.00 along c).", "Some polarisation reaches 1 per μm at 0.91 eV, and at 1.67 eV all of them do, a spread of 0.76 eV. By axis, it is first reached at 0.91 eV across c and 1.67 eV along c.", "Up to 8 eV, the mean ε₂, smoothed by 0.1 eV, has peaks of 15 at 1.2 eV and 6.8 at 5.6 eV.", "Light of 589 nm lies above the direct gap, so the index there is the real part of a complex one, which we haven't tested and which can change fast with the wavelength. The mean index doesn't rise from 656 nm to 486, where it is 2.61 and 1.97, so it has no Abbe number.", "Sunlight (AM1.5G) offers 67.4 mA/cm² above the band gap of 0.36 eV, of which a film 500 nm thick on a mirror, with no reflection at its front, absorbs 52.1 by direct transitions. With only the radiative loss of a perfect absorber with that gap, a film's efficiency would be 5.7%.", "The remaining notes are on the crystal's structure and ground state.", "In r²SCAN+rVV10, a gap as narrow as this crystal's is often half the real one, or less."]}, "run_times": {"this_property": ["Our DFT code, HSE06 single point with band energies, 2 runs (5 atoms, 144 k-points): 88 s (bands at 2 k-points) and 2.5 min (bands at 6 k-points) on 16 vCPUs (Intel Xeon).", "Our DFT code, r²SCAN+rVV10 single point with independent-particle optics (5 atoms, 243 k-points, 59 bands, k·p interpolation between the k-points): 67 s on 4 vCPUs (Intel Xeon).", "Our DFT code, r²SCAN+rVV10 single point with independent-particle optics (5 atoms, 243 k-points, 1 k-point for the optics, 19 empty bands): 30 s on 4 vCPUs (Intel Xeon).", "Together these used 69 vCPU-minutes."]}}